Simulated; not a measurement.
{"formula": "BaCaPd", "space_group": "Pmma", "property": "relaxed structure and formation energy", "method": {"name": "r²SCAN+rVV10", "program": "dft"}, "notes": ["A learned potential took the relaxation's first steps, and DFT finished it. No distortion of lower symmetry was looked for, except any that an order of spins or orbitals brings, so the crystal may be unstable against one.", "The hull is built from a list of measured and predicted phases of these elements, in the same method. Most of those were relaxed by a learned potential and then loosely by DFT, which in a few left the potential's cell as it was.", "In our tests the cohesive energies of 22 transition metals missed by 0.4 eV per atom on average, and a compound carries its elements' errors in proportion.", "The states at the Fermi level are averaged over about 0.1 eV."], "structure": {"cell": {"a": 4.437, "b": 3.962, "c": 11.667}, "sites": [["Ba", "2e", 0.25, 0, 0.1467], ["Ca", "2f", 0.25, 0.5, 0.6161], ["Pd", "2e", 0.25, 0, 0.4201]], "relaxed_in": "r²SCAN+rVV10", "before_relaxation": {"source": "a calculated one from the Alexandria database", "space_group": "Pmma", "cell": {"a": 4.474, "b": 4.032, "c": 11.883}, "sites": [["Ba", "2e", 0.25, 0, 0.1494], ["Ca", "2f", 0.25, 0.5, 0.6154], ["Pd", "2e", 0.25, 0, 0.4206]]}}, "values": {"formation_energy_eV_per_atom": -0.413, "energy_above_hull_meV_per_atom": 58, "cohesive_energy_eV_per_atom": 3.38, "band_gap_eV": 0.0, "states_at_fermi_level_per_eV_per_atom": 0.29, "unenhanced_sommerfeld_coefficient_mJ_per_K2_per_mol_of_atoms": 0.69, "density_g_per_cm3": 4.6, "volume_Å3_per_atom": 34.19, "magnetic_order": "none", "dimensions_of_bonding": 3, "is_polar": false, "nearest_neighbours_Å": {"Pd–Pd": 2.9, "Ca–Pd": 3.0, "Ba–Pd": 3.19}, "neighbours": {"Ba": "1 Pd at 3.19 Å, 4 Ba (2 at 3.96 and 2 at 4.08 Å) and 4 Ca at 4.06 Å", "Ca": "6 Pd (4 at 3.00 and 2 at 3.03 Å), 4 Ca (2 at 3.50 and 2 at 3.96 Å) and 4 Ba at 4.06 Å", "Pd": "2 Pd at 2.90 Å, 6 Ca (4 at 3.00 and 2 at 3.03 Å) and 1 Ba at 3.19 Å"}, "lowest_mixture_of_other_formulas": [{"formula": "Ca3Pd2", "space_group": "R-3", "share_of_atoms": 0.516, "formation_energy_eV_per_atom": -0.592, "structure_is_from": "the Materials Project"}, {"formula": "Ba10Pd3", "space_group": "C2", "share_of_atoms": 0.413, "formation_energy_eV_per_atom": -0.3, "structure_is_from": "our own calculations"}, {"formula": "Ba2Ca3Pd4", "space_group": "P2_1/c", "share_of_atoms": 0.071, "formation_energy_eV_per_atom": -0.59, "structure_is_from": "Alexandria"}], "energy_above_that_mixture_meV_per_atom": 58}, "notes_on_the_results": {"notes": ["The formation energy is relative to bcc Ba, fcc Ca and fcc Pd (ferromagnetic in r²SCAN+rVV10, unlike the real metal; the moments lower that metal by about 10 meV per Pd atom).", "Another structure of this formula, one built by analogy with a form of CaMgPd, in space group Pnma, lies 40 meV per atom above the crystal.", "No lower state came from starting with parallel spins.", "It has no gap, as the valence and conduction bands overlap, by at least 0.59 eV."], "on_the_method": {"known_error": "On compounds with a large volume per atom in our tests, it missed measured formation enthalpies by 0.06 eV per atom and volumes by 1.7% on average. Its competing phases and elements may have used any of our builds. Put on one zero, their energies agreed within 0.13 meV per atom in nine of ten, but about one magnetic run in fifty ended in another state."}}, "run_times": {"relaxation_and_ground_state": ["The learned potential PET-MAD, first guess at the structure, which DFT may not use (6 atoms): 9 s on 4 vCPUs (AMD EPYC).", "r²SCAN+rVV10 single point, 5 runs (6 atoms): from 14 s (168 k-points, light settings) to 33 s (168 k-points, spin-polarised, light settings) on 4 vCPUs (Intel Xeon), summing to 1.9 min.", "r²SCAN+rVV10 relaxation (6 atoms, 100 k-points, 6 steps): 17 s on 4 vCPUs (Intel Xeon).", "r²SCAN+rVV10 relaxation (6 atoms, 196 k-points, 5 steps): 10 s on 16 vCPUs (Intel Xeon).", "r²SCAN+rVV10 single point with band energies, 2 runs (6 atoms, 240 k-points): 6 s (bands at 186 k-points) and 12 s (bands at 663 k-points) on 16 vCPUs (AMD EPYC).", "r²SCAN+rVV10 single point with band energies, 2 runs (6 atoms, 240 k-points): 15 s (bands at 35 k-points) and 16 s (bands at 25 k-points) on 4 vCPUs.", "Together these used 19 vCPU-minutes."]}}